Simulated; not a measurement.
{"series": "HF splitting across the bonds of amorphous SiOₓ with x = 1.5", "what_changes": "the bond", "about": "These values are gathered from the members' own records, and the series may have further members that aren't given here. A pair of members is compared in the methods that have both. The methods disagree on it if two put it in opposite orders, each by more than any stated margin, and it's otherwise too close to tell if one is within that margin. Signs are counted likewise. A percentage is null where the mean size is within the margin. Agreement between methods doesn't show that they're right.", "quantities": [{"quantity": "the lowest top over the free gas, in eV", "methods_and_checks": ["Plane-wave PAW DFT in VASP 6.6.1, at Γ, in periodic amorphous cells with no surface, which a learned potential quenched or annealed and DFT relaxed. The learned potential PET-MAD searched the bonds, and r²SCAN+rVV10 repeated a few. The other methods are single points at its structures. A molecule H–Y splits across a bond M–X, to give M–Y and X–H. It reacts, with no second one to help it, and energies have no zero-point term. A top is a path's highest saddle, and its barrier counts from the lowest minimum found before it, inside the film. A lowest value is among the few bonds that DFT repeated, and a typical one is a mean over about three near the potential's median. Energies over the free gas include the strain of making room in a cell of fixed volume, which a surface would spare, and which can outweigh the bonds' own energies in a dense film or for a large molecule. At a metal, Y usually ends among several cations, of which M is only one and needn't be the nearest, so a film's different bonds can give much the same products. In a silicate X may have no second Si, so that the reaction there cuts no bridge between two Si. These reactions missed our thin check against measurements: the lowest energies of reaction were about 1.1 eV (530%) too low, the measured ones lay between our lowest and typical ones, and one of three orders was wrong. In small molecules all four functionals put such tops about 0.2 eV (15%) under CCSD(T)'s, so their agreement doesn't bound the error. A typical value is also unsure by about 0.2 eV (11 to 27%), from the choice of bonds. In films with a metal, a harder search moved values by up to 0.4 eV (about half their size), and a large molecule's typical ones by far more."], "members": [{"member": "Si–O", "r²SCAN+rVV10": 0.2, "r²SCAN": 0.35, "rev-vdW-DF2": 0.27, "PBE0-D3(BJ)": 0.36}, {"member": "Si–Si", "r²SCAN+rVV10": 0.54, "r²SCAN": 0.68, "rev-vdW-DF2": 0.55, "PBE0-D3(BJ)": 0.84}], "agreement": {"margin": 0.1, "all methods": {"on_each_member's_sign": {"agree": 2, "disagree": 0}, "on_each_pair's_order": {"agree": 1, "disagree": 0}}, "r²SCAN against r²SCAN+rVV10": {"on_each_member's_sign": {"agree": 2, "disagree": 0}, "on_each_pair's_order": {"agree": 1, "disagree": 0}, "mean_difference": 0.145, "mean_absolute_difference_as_percent_of_the_mean_size": 39.2, "mean_absolute_difference_in_changes_between_members_as_percent_of_their_mean_size": 2.9}, "rev-vdW-DF2 against r²SCAN+rVV10": {"on_each_member's_sign": {"agree": 2, "disagree": 0}, "on_each_pair's_order": {"agree": 1, "disagree": 0}, "mean_difference": 0.04, "mean_absolute_difference_as_percent_of_the_mean_size": 10.8, "mean_absolute_difference_in_changes_between_members_as_percent_of_their_mean_size": 17.6}, "PBE0-D3(BJ) against r²SCAN+rVV10": {"on_each_member's_sign": {"agree": 2, "disagree": 0}, "on_each_pair's_order": {"agree": 1, "disagree": 0}, "mean_difference": 0.23, "mean_absolute_difference_as_percent_of_the_mean_size": 62.2, "mean_absolute_difference_in_changes_between_members_as_percent_of_their_mean_size": 41.2}}}, {"quantity": "the barrier at the bond with the lowest top, in eV", "methods_and_checks": ["Plane-wave PAW DFT in VASP 6.6.1, at Γ, in periodic amorphous cells with no surface, which a learned potential quenched or annealed and DFT relaxed. The learned potential PET-MAD searched the bonds, and r²SCAN+rVV10 repeated a few. The other methods are single points at its structures. A molecule H–Y splits across a bond M–X, to give M–Y and X–H. It reacts, with no second one to help it, and energies have no zero-point term. A top is a path's highest saddle, and its barrier counts from the lowest minimum found before it, inside the film. A lowest value is among the few bonds that DFT repeated, and a typical one is a mean over about three near the potential's median. Energies over the free gas include the strain of making room in a cell of fixed volume, which a surface would spare, and which can outweigh the bonds' own energies in a dense film or for a large molecule. At a metal, Y usually ends among several cations, of which M is only one and needn't be the nearest, so a film's different bonds can give much the same products. In a silicate X may have no second Si, so that the reaction there cuts no bridge between two Si. These reactions missed our thin check against measurements: the lowest energies of reaction were about 1.1 eV (530%) too low, the measured ones lay between our lowest and typical ones, and one of three orders was wrong. In small molecules all four functionals put such tops about 0.2 eV (15%) under CCSD(T)'s, so their agreement doesn't bound the error. A typical value is also unsure by about 0.2 eV (11 to 27%), from the choice of bonds. In films with a metal, a harder search moved values by up to 0.4 eV (about half their size), and a large molecule's typical ones by far more."], "members": [{"member": "Si–O", "r²SCAN+rVV10": 0.75, "r²SCAN": 0.75, "rev-vdW-DF2": 0.71, "PBE0-D3(BJ)": 0.78}, {"member": "Si–Si", "r²SCAN+rVV10": 1.11, "r²SCAN": 1.11, "rev-vdW-DF2": 1.03, "PBE0-D3(BJ)": 1.3}], "agreement": {"margin": 0.1, "all methods": {"on_each_member's_sign": {"agree": 2, "disagree": 0}, "on_each_pair's_order": {"agree": 1, "disagree": 0}}, "r²SCAN against r²SCAN+rVV10": {"on_each_member's_sign": {"agree": 2, "disagree": 0}, "on_each_pair's_order": {"agree": 1, "disagree": 0}, "mean_difference": 0.0, "mean_absolute_difference_as_percent_of_the_mean_size": 0.0, "mean_absolute_difference_in_changes_between_members_as_percent_of_their_mean_size": 0.0}, "rev-vdW-DF2 against r²SCAN+rVV10": {"on_each_member's_sign": {"agree": 2, "disagree": 0}, "on_each_pair's_order": {"agree": 1, "disagree": 0}, "mean_difference": -0.06, "mean_absolute_difference_as_percent_of_the_mean_size": 6.5, "mean_absolute_difference_in_changes_between_members_as_percent_of_their_mean_size": 11.1}, "PBE0-D3(BJ) against r²SCAN+rVV10": {"on_each_member's_sign": {"agree": 2, "disagree": 0}, "on_each_pair's_order": {"agree": 1, "disagree": 0}, "mean_difference": 0.11, "mean_absolute_difference_as_percent_of_the_mean_size": 11.8, "mean_absolute_difference_in_changes_between_members_as_percent_of_their_mean_size": 44.4}}}, {"quantity": "the lowest energy of reaction, in eV", "methods_and_checks": ["Plane-wave PAW DFT in VASP 6.6.1, at Γ, in periodic amorphous cells with no surface, which a learned potential quenched or annealed and DFT relaxed. The learned potential PET-MAD searched the bonds, and r²SCAN+rVV10 repeated a few. The other methods are single points at its structures. A molecule H–Y splits across a bond M–X, to give M–Y and X–H. It reacts, with no second one to help it, and energies have no zero-point term. A top is a path's highest saddle, and its barrier counts from the lowest minimum found before it, inside the film. A lowest value is among the few bonds that DFT repeated, and a typical one is a mean over about three near the potential's median. Energies over the free gas include the strain of making room in a cell of fixed volume, which a surface would spare, and which can outweigh the bonds' own energies in a dense film or for a large molecule. At a metal, Y usually ends among several cations, of which M is only one and needn't be the nearest, so a film's different bonds can give much the same products. In a silicate X may have no second Si, so that the reaction there cuts no bridge between two Si. These reactions missed our thin check against measurements: the lowest energies of reaction were about 1.1 eV (530%) too low, the measured ones lay between our lowest and typical ones, and one of three orders was wrong. In small molecules all four functionals put such tops about 0.2 eV (15%) under CCSD(T)'s, so their agreement doesn't bound the error. A typical value is also unsure by about 0.2 eV (11 to 27%), from the choice of bonds. In films with a metal, a harder search moved values by up to 0.4 eV (about half their size), and a large molecule's typical ones by far more."], "members": [{"member": "Si–O", "r²SCAN+rVV10": -0.7, "r²SCAN": -0.55, "rev-vdW-DF2": -0.55, "PBE0-D3(BJ)": -0.54}, {"member": "Si–Si", "r²SCAN+rVV10": -1.96, "r²SCAN": -1.81, "rev-vdW-DF2": -1.65, "PBE0-D3(BJ)": -1.7}], "agreement": {"margin": 0.1, "all methods": {"on_each_member's_sign": {"agree": 2, "disagree": 0}, "on_each_pair's_order": {"agree": 1, "disagree": 0}}, "r²SCAN against r²SCAN+rVV10": {"on_each_member's_sign": {"agree": 2, "disagree": 0}, "on_each_pair's_order": {"agree": 1, "disagree": 0}, "mean_difference": 0.15, "mean_absolute_difference_as_percent_of_the_mean_size": 11.3, "mean_absolute_difference_in_changes_between_members_as_percent_of_their_mean_size": 0.0}, "rev-vdW-DF2 against r²SCAN+rVV10": {"on_each_member's_sign": {"agree": 2, "disagree": 0}, "on_each_pair's_order": {"agree": 1, "disagree": 0}, "mean_difference": 0.23, "mean_absolute_difference_as_percent_of_the_mean_size": 17.3, "mean_absolute_difference_in_changes_between_members_as_percent_of_their_mean_size": 12.7}, "PBE0-D3(BJ) against r²SCAN+rVV10": {"on_each_member's_sign": {"agree": 2, "disagree": 0}, "on_each_pair's_order": {"agree": 1, "disagree": 0}, "mean_difference": 0.21, "mean_absolute_difference_as_percent_of_the_mean_size": 15.8, "mean_absolute_difference_in_changes_between_members_as_percent_of_their_mean_size": 7.9}}}, {"quantity": "a typical top over the free gas, in eV", "methods_and_checks": ["Plane-wave PAW DFT in VASP 6.6.1, at Γ, in periodic amorphous cells with no surface, which a learned potential quenched or annealed and DFT relaxed. The learned potential PET-MAD searched the bonds, and r²SCAN+rVV10 repeated a few. The other methods are single points at its structures. A molecule H–Y splits across a bond M–X, to give M–Y and X–H. It reacts, with no second one to help it, and energies have no zero-point term. A top is a path's highest saddle, and its barrier counts from the lowest minimum found before it, inside the film. A lowest value is among the few bonds that DFT repeated, and a typical one is a mean over about three near the potential's median. Energies over the free gas include the strain of making room in a cell of fixed volume, which a surface would spare, and which can outweigh the bonds' own energies in a dense film or for a large molecule. At a metal, Y usually ends among several cations, of which M is only one and needn't be the nearest, so a film's different bonds can give much the same products. In a silicate X may have no second Si, so that the reaction there cuts no bridge between two Si. These reactions missed our thin check against measurements: the lowest energies of reaction were about 1.1 eV (530%) too low, the measured ones lay between our lowest and typical ones, and one of three orders was wrong. In small molecules all four functionals put such tops about 0.2 eV (15%) under CCSD(T)'s, so their agreement doesn't bound the error. A typical value is also unsure by about 0.2 eV (11 to 27%), from the choice of bonds. In films with a metal, a harder search moved values by up to 0.4 eV (about half their size), and a large molecule's typical ones by far more."], "members": [{"member": "Si–O", "note": "It's over 3 bonds.", "r²SCAN+rVV10": 1.0, "r²SCAN": 1.16, "rev-vdW-DF2": 1.06, "PBE0-D3(BJ)": 1.16}, {"member": "Si–Si", "note": "It's over 3 bonds. A doubt at one of them: The path's own end is only 0.17 eV under its top, so the way on to the products' lowest form may pass higher.", "r²SCAN+rVV10": 1.18, "r²SCAN": 1.35, "rev-vdW-DF2": 1.21, "PBE0-D3(BJ)": 1.47}], "agreement": {"margin": 0.1, "all methods": {"on_each_member's_sign": {"agree": 2, "disagree": 0}, "on_each_pair's_order": {"agree": 1, "disagree": 0}}, "r²SCAN against r²SCAN+rVV10": {"on_each_member's_sign": {"agree": 2, "disagree": 0}, "on_each_pair's_order": {"agree": 1, "disagree": 0}, "mean_difference": 0.165, "mean_absolute_difference_as_percent_of_the_mean_size": 15.1, "mean_absolute_difference_in_changes_between_members_as_percent_of_their_mean_size": 5.6}, "rev-vdW-DF2 against r²SCAN+rVV10": {"on_each_member's_sign": {"agree": 2, "disagree": 0}, "on_each_pair's_order": {"agree": 1, "disagree": 0}, "mean_difference": 0.045, "mean_absolute_difference_as_percent_of_the_mean_size": 4.1, "mean_absolute_difference_in_changes_between_members_as_percent_of_their_mean_size": 16.7}, "PBE0-D3(BJ) against r²SCAN+rVV10": {"on_each_member's_sign": {"agree": 2, "disagree": 0}, "on_each_pair's_order": {"agree": 1, "disagree": 0}, "mean_difference": 0.225, "mean_absolute_difference_as_percent_of_the_mean_size": 20.6, "mean_absolute_difference_in_changes_between_members_as_percent_of_their_mean_size": 72.2}}}, {"quantity": "a typical barrier, in eV", "methods_and_checks": ["Plane-wave PAW DFT in VASP 6.6.1, at Γ, in periodic amorphous cells with no surface, which a learned potential quenched or annealed and DFT relaxed. The learned potential PET-MAD searched the bonds, and r²SCAN+rVV10 repeated a few. The other methods are single points at its structures. A molecule H–Y splits across a bond M–X, to give M–Y and X–H. It reacts, with no second one to help it, and energies have no zero-point term. A top is a path's highest saddle, and its barrier counts from the lowest minimum found before it, inside the film. A lowest value is among the few bonds that DFT repeated, and a typical one is a mean over about three near the potential's median. Energies over the free gas include the strain of making room in a cell of fixed volume, which a surface would spare, and which can outweigh the bonds' own energies in a dense film or for a large molecule. At a metal, Y usually ends among several cations, of which M is only one and needn't be the nearest, so a film's different bonds can give much the same products. In a silicate X may have no second Si, so that the reaction there cuts no bridge between two Si. These reactions missed our thin check against measurements: the lowest energies of reaction were about 1.1 eV (530%) too low, the measured ones lay between our lowest and typical ones, and one of three orders was wrong. In small molecules all four functionals put such tops about 0.2 eV (15%) under CCSD(T)'s, so their agreement doesn't bound the error. A typical value is also unsure by about 0.2 eV (11 to 27%), from the choice of bonds. In films with a metal, a harder search moved values by up to 0.4 eV (about half their size), and a large molecule's typical ones by far more."], "members": [{"member": "Si–O", "note": "It's over 3 bonds.", "r²SCAN+rVV10": 1.58, "r²SCAN": 1.58, "rev-vdW-DF2": 1.54, "PBE0-D3(BJ)": 1.61}, {"member": "Si–Si", "note": "It's over 3 bonds. A doubt at one of them: The path's own end is only 0.17 eV under its top, so the way on to the products' lowest form may pass higher.", "r²SCAN+rVV10": 1.4, "r²SCAN": 1.41, "rev-vdW-DF2": 1.31, "PBE0-D3(BJ)": 1.55}], "agreement": {"margin": 0.1, "all methods": {"on_each_member's_sign": {"agree": 2, "disagree": 0}, "on_each_pair's_order": {"agree": 0, "disagree": 0, "too_close_to_tell": 1}}, "r²SCAN against r²SCAN+rVV10": {"on_each_member's_sign": {"agree": 2, "disagree": 0}, "on_each_pair's_order": {"agree": 1, "disagree": 0}, "mean_difference": 0.005, "mean_absolute_difference_as_percent_of_the_mean_size": 0.3, "mean_absolute_difference_in_changes_between_members_as_percent_of_their_mean_size": 5.6}, "rev-vdW-DF2 against r²SCAN+rVV10": {"on_each_member's_sign": {"agree": 2, "disagree": 0}, "on_each_pair's_order": {"agree": 1, "disagree": 0}, "mean_difference": -0.065, "mean_absolute_difference_as_percent_of_the_mean_size": 4.4, "mean_absolute_difference_in_changes_between_members_as_percent_of_their_mean_size": 27.8}, "PBE0-D3(BJ) against r²SCAN+rVV10": {"on_each_member's_sign": {"agree": 2, "disagree": 0}, "on_each_pair's_order": {"agree": 0, "disagree": 0, "too_close_to_tell": 1}, "mean_difference": 0.09, "mean_absolute_difference_as_percent_of_the_mean_size": 6.0, "mean_absolute_difference_in_changes_between_members_as_percent_of_their_mean_size": 66.7}}}, {"quantity": "a typical energy of reaction, in eV", "methods_and_checks": ["Plane-wave PAW DFT in VASP 6.6.1, at Γ, in periodic amorphous cells with no surface, which a learned potential quenched or annealed and DFT relaxed. The learned potential PET-MAD searched the bonds, and r²SCAN+rVV10 repeated a few. The other methods are single points at its structures. A molecule H–Y splits across a bond M–X, to give M–Y and X–H. It reacts, with no second one to help it, and energies have no zero-point term. A top is a path's highest saddle, and its barrier counts from the lowest minimum found before it, inside the film. A lowest value is among the few bonds that DFT repeated, and a typical one is a mean over about three near the potential's median. Energies over the free gas include the strain of making room in a cell of fixed volume, which a surface would spare, and which can outweigh the bonds' own energies in a dense film or for a large molecule. At a metal, Y usually ends among several cations, of which M is only one and needn't be the nearest, so a film's different bonds can give much the same products. In a silicate X may have no second Si, so that the reaction there cuts no bridge between two Si. These reactions missed our thin check against measurements: the lowest energies of reaction were about 1.1 eV (530%) too low, the measured ones lay between our lowest and typical ones, and one of three orders was wrong. In small molecules all four functionals put such tops about 0.2 eV (15%) under CCSD(T)'s, so their agreement doesn't bound the error. A typical value is also unsure by about 0.2 eV (11 to 27%), from the choice of bonds. In films with a metal, a harder search moved values by up to 0.4 eV (about half their size), and a large molecule's typical ones by far more."], "members": [{"member": "Si–O", "note": "It's over 3 bonds.", "r²SCAN+rVV10": 0.22, "r²SCAN": 0.38, "rev-vdW-DF2": 0.36, "PBE0-D3(BJ)": 0.41}, {"member": "Si–Si", "note": "It's over 3 bonds.", "r²SCAN+rVV10": -0.77, "r²SCAN": -0.62, "rev-vdW-DF2": -0.56, "PBE0-D3(BJ)": -0.5}], "agreement": {"margin": 0.1, "all methods": {"on_each_member's_sign": {"agree": 2, "disagree": 0}, "on_each_pair's_order": {"agree": 1, "disagree": 0}}, "r²SCAN against r²SCAN+rVV10": {"on_each_member's_sign": {"agree": 2, "disagree": 0}, "on_each_pair's_order": {"agree": 1, "disagree": 0}, "mean_difference": 0.155, "mean_absolute_difference_as_percent_of_the_mean_size": 31.3, "mean_absolute_difference_in_changes_between_members_as_percent_of_their_mean_size": 1.0}, "rev-vdW-DF2 against r²SCAN+rVV10": {"on_each_member's_sign": {"agree": 2, "disagree": 0}, "on_each_pair's_order": {"agree": 1, "disagree": 0}, "mean_difference": 0.175, "mean_absolute_difference_as_percent_of_the_mean_size": 35.4, "mean_absolute_difference_in_changes_between_members_as_percent_of_their_mean_size": 7.1}, "PBE0-D3(BJ) against r²SCAN+rVV10": {"on_each_member's_sign": {"agree": 2, "disagree": 0}, "on_each_pair's_order": {"agree": 1, "disagree": 0}, "mean_difference": 0.23, "mean_absolute_difference_as_percent_of_the_mean_size": 46.5, "mean_absolute_difference_in_changes_between_members_as_percent_of_their_mean_size": 8.1}}}]}